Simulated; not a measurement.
{"formula": "YAl2Sn2", "space_group": "Cmcm", "property": "relaxed structure and formation energy", "method": {"name": "r²SCAN", "program": "dft", "known_error": "On alloys and other crystals with few anions or none in our tests, it missed measured formation enthalpies by 0.05 eV per atom and volumes by 1.5% on average. Its competing phases and elements may have used any of our builds. Put on one zero, their energies agreed within 0.13 meV per atom in nine of ten, but about one magnetic run in fifty ended in another state."}, "notes": ["A learned potential took the relaxation's first steps, and DFT finished it. No distortion of lower symmetry was looked for, except any that an order of spins or orbitals brings, so the crystal may be unstable against one.", "The values with spin–orbit coupling rest on a further run, with no atom moved. All the others leave it out.", "The hull is built from a list of measured and predicted phases of these elements, in the same method. Most of those were relaxed by a learned potential and then loosely by DFT, which in a few left the potential's cell as it was.", "In our tests the cohesive energies of 22 transition metals missed by 0.4 eV per atom on average, and a compound carries its elements' errors in proportion.", "The states at the Fermi level are averaged over about 0.1 eV.", "A label such as Al1 counts that element's sites, in the structure's order.", "The formation energy is relative to hcp Y (ferromagnetic in r²SCAN, unlike the real metal; the moments lower that metal by about 40 meV per Y atom), fcc Al and grey Sn.", "r²SCAN puts grey tin, the reference for Sn, about 0.1 eV per atom too far below white tin, the metal (against the real difference in Mehl et al., arXiv:2010.07168). So a metal's formation energy can be about 0.1 eV too high for each Sn atom, as our fit to measured intermetallics also finds, with a wide scatter. That changes its energy above the hull only where elemental Sn is a competing phase."], "caution": "Some of these results are doubtful; see the notes after them.", "values": {"formation_energy_eV_per_atom": -0.289, "energy_above_hull_meV_per_atom": 95, "cohesive_energy_eV_per_atom": 3.85, "band_gap_eV": 0.0, "states_at_fermi_level_per_eV_per_atom": 0.43, "unenhanced_sommerfeld_coefficient_mJ_per_K2_per_mol_of_atoms": 1.01, "density_g_per_cm3": 5.7, "volume_Å3_per_atom": 22.17, "magnetic_order": "none", "formation_energy_with_spin_orbit_eV_per_atom": -0.289, "band_gap_with_spin_orbit_eV": 0.0, "states_at_fermi_level_with_spin_orbit_per_eV_per_atom": 0.42, "dimensions_of_bonding": 3, "is_polar": false, "nearest_neighbours_Å": {"Al–Al": 2.72, "Al–Sn": 2.97, "Sn–Sn": 3.1, "Y–Sn": 3.12}, "neighbours": {"Y": "8 Sn (4 at 3.12, 2 at 3.32 and 2 at 3.33 Å) and 4 Al (2 at 3.25 and 2 at 3.31 Å) [cuboctahedron]", "Al1": "8 Al (2 at 2.75, 2 at 2.81 and 4 at 3.10 Å), 2 Sn at 2.97 Å and 2 Y at 3.25 Å [cuboctahedron]", "Al2": "8 Al (2 at 2.72, 2 at 2.75 and 4 at 3.10 Å), 2 Sn at 3.01 Å and 2 Y at 3.31 Å [cuboctahedron]", "Sn1": "4 Al (2 at 2.97 and 2 at 3.01 Å), 4 Y at 3.12 Å and 4 Sn (2 at 3.63 and 2 at 3.64 Å)", "Sn2": "8 Sn (4 at 3.10, 2 at 3.63 and 2 at 3.64 Å) and 4 Y (2 at 3.32 and 2 at 3.33 Å)"}, "lowest_mixture_of_other_formulas": [{"formula": "YSn2", "space_group": "Cmcm", "share_of_atoms": 0.6, "formation_energy_eV_per_atom": -0.639, "structure_is_from": "the Materials Project"}, {"formula": "Al", "share_of_atoms": 0.4}], "energy_above_that_mixture_meV_per_atom": 95}, "structure": {"cell": {"a": 4.364, "b": 23.136, "c": 4.391}, "sites": [["Y", "4c", 0, 0.1417, 0.25], ["Al", "4c", 0, 0.5377, 0.25], ["Al", "4c", 0, 0.9652, 0.25], ["Sn", "4c", 0, 0.3755, 0.25], ["Sn", "4c", 0, 0.7499, 0.25]], "relaxed_in": "r²SCAN", "before_relaxation": {"source": "a calculated one from the Alexandria database", "space_group": "Cmcm", "cell": {"a": 4.445, "b": 23.28, "c": 4.35}, "sites": [["Y", "4c", 0, 0.1413, 0.25], ["Al", "4c", 0, 0.5386, 0.25], ["Al", "4c", 0, 0.9636, 0.25], ["Sn", "4c", 0, 0.3718, 0.25], ["Sn", "4c", 0, 0.7495, 0.25]]}}, "notes_on_the_results": {"notes": ["In a separate calculation of its elastic constants at 0 K, a strain lowered the structure's energy, so it came out mechanically unstable. These values are for it undistorted.", "Another structure of this formula, one built by analogy with a form of YAl₂Ge₂, in space group P-3m1, lies 41 meV per atom above the crystal.", "No moments survive from a start with parallel spins."]}, "run_times": {"relaxation_and_ground_state": ["The learned potential PET-MAD, first guess at the structure, which DFT may not use (10 atoms): 15 s on 4 vCPUs (Intel Xeon).", "r²SCAN single point, 4 runs (10 atoms): from 8 s (160 k-points, light settings) to 24 s (480 k-points) on 4 vCPUs (AMD EPYC), summing to 58 s.", "r²SCAN relaxation (10 atoms, 243 k-points, 8 steps): 14 s on 16 vCPUs (AMD EPYC).", "r²SCAN single point with band energies (10 atoms, 243 k-points, bands at 198 k-points): 9 s on 16 vCPUs (AMD EPYC).", "r²SCAN single point with density of states (10 atoms, 100 k-points, 800-point k-mesh for the density of states): 7 s on 16 vCPUs (AMD EPYC).", "r²SCAN+SOC single point with density of states (10 atoms, 100 k-points, 800-point k-mesh for the density of states): 28 s on 16 vCPUs (AMD EPYC).", "Together these used 20 vCPU-minutes."]}}